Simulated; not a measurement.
{"material": "LaSi2", "structure_type": "ThSi2 type", "space_group": "I4_1/amd (141)", "method": "Plane-wave PAW DFT, on a perfect, fully ordered crystal. r²SCAN, PBEsol and RPBE each relaxed it at 0 K within its space group, and searched its primitive cell for a lower electronic or magnetic state. Each keeps its own lattice. The main method is r²SCAN, whose lattice and moments any further method takes, with no such search. Spin–orbit coupling is left out unless it's named. Each film or square line is a flawless single crystal at 295 K, with the bulk's bands, and with walls that are assumed to scatter every electron diffusely. Grain boundaries, liners, surface states and confinement are left out, so the narrowest widths only show that model's limit. It's solved in the relaxation-time approximation, in which each state takes the transport time of the nearest patch of the Fermi surface in the bulk's full Boltzmann solution for scattering by phonons. A mean is over 192 evenly spread orientations, as for long grains in series.", "lab_check": "This model passed its lab check on elemental metals' films. With diffuse faces the main method differed from 16 measured rises in resistivity of thin single-crystal films, of 6 elemental metals and nearly all from one laboratory, by 39% on average (12 too low), where our limit for passing is 50%, and gave about half of the one magnet's. It differed from 12 less certain values by a factor of 1.5 on average. An earlier study of this model missed a stricter limit on more films. Lines are unchecked. No compound has a firm check.", "conventional_cell_by_method": {"r²SCAN": {"a_A": 4.3764, "c_A": 13.6957}, "PBEsol": {"a_A": 4.2625, "c_A": 13.8692}, "RPBE": {"a_A": 4.3755, "c_A": 13.9418}}, "primitive_cell_in_r²SCAN": {"vectors_A": [[-2.1882, 2.1882, 6.8479], [2.1882, -2.1882, 6.8479], [2.1882, 2.1882, -6.8479]], "fractional_sites": [["La", 0.5, 0.5, 0.0], ["La", 0.25, 0.75, 0.5], ["Si", 0.8352, 0.3352, 0.5], ["Si", 0.0852, 0.0852, 0.0], ["Si", 0.6648, 0.1648, 0.5], ["Si", 0.9148, 0.9148, 0.0]]}, "largest_difference_from_a_fuller_solution_on_the_Cartesian_axes_at_5_to_20_nm_percent": {"r²SCAN": 1.4, "PBEsol": 1.0, "RPBE": 1.1, "r²SCAN with spin–orbit coupling": 1.7}, "widths_nm": [2, 3, 4, 5, 7, 10, 15, 20, 30, 50], "mean_resistivity_uohm_cm": {"r²SCAN": {"bulk": 22.8, "film": [56.6, 46.2, 40.7, 37.2, 33.1, 29.9, 27.4, 26.2, 25.0, 24.1], "line": [94.3, 70.8, 58.8, 51.6, 43.2, 36.9, 31.9, 29.5, 27.1, 25.3]}, "PBEsol": {"bulk": 20.1, "film": [48.4, 39.7, 35.0, 32.1, 28.7, 26.0, 23.9, 22.9, 21.9, 21.1], "line": [79.7, 60.0, 50.1, 44.0, 37.0, 31.7, 27.6, 25.6, 23.7, 22.2]}, "RPBE": {"bulk": 25.1, "film": [57.5, 47.4, 42.1, 38.8, 34.8, 31.8, 29.4, 28.3, 27.1, 26.3], "line": [92.6, 70.3, 59.0, 52.1, 44.2, 38.2, 33.6, 31.4, 29.2, 27.5]}, "r²SCAN with spin–orbit coupling": {"bulk": 23.0, "film": [57.0, 46.6, 41.0, 37.5, 33.4, 30.2, 27.7, 26.4, 25.2, 24.3], "line": [94.9, 71.3, 59.2, 51.9, 43.5, 37.1, 32.2, 29.7, 27.4, 25.5]}}, "least_and_most_of_the_orientations_tried_in_r²SCAN_uohm_cm": {"film": {"5 nm": [33.8, 42.1], "10 nm": [28.1, 32.7], "20 nm": [25.0, 28.1]}, "line": {"5 nm": [45.2, 59.0], "10 nm": [33.8, 40.8], "20 nm": [27.8, 32.0]}}, "by_top_face_in_r²SCAN_uohm_cm": {"(001), with the current along [100]": {"film": {"5 nm": 33.8, "10 nm": 28.1, "20 nm": 25.0}, "line": {"5 nm": 45.2, "10 nm": 33.8, "20 nm": 27.8}}, "(001), with the current at right angles to [100]": {"film": {"5 nm": 33.8, "10 nm": 28.1, "20 nm": 25.0}, "line": {"5 nm": 45.2, "10 nm": 33.8, "20 nm": 27.8}}, "(100), with the current along [010]": {"film": {"5 nm": 34.7, "10 nm": 28.3, "20 nm": 25.1}, "line": {"5 nm": 45.2, "10 nm": 33.8, "20 nm": 27.8}}, "(100), with the current at right angles to [010]": {"film": {"5 nm": 42.1, "10 nm": 32.7, "20 nm": 28.1}, "line": {"5 nm": 59.0, "10 nm": 40.8, "20 nm": 32.0}}, "(110), with the current along [1-10]": {"film": {"5 nm": 36.6, "10 nm": 29.4, "20 nm": 25.6}, "line": {"5 nm": 51.5, "10 nm": 36.2, "20 nm": 28.7}}, "(110), with the current at right angles to [1-10]": {"film": {"5 nm": 40.0, "10 nm": 32.0, "20 nm": 27.9}, "line": {"5 nm": 58.5, "10 nm": 40.5, "20 nm": 31.7}}, "(101), with the current along [010]": {"film": {"5 nm": 34.1, "10 nm": 28.2, "20 nm": 25.0}, "line": {"5 nm": 45.2, "10 nm": 33.8, "20 nm": 27.8}}, "(101), with the current at right angles to [010]": {"film": {"5 nm": 39.1, "10 nm": 31.5, "20 nm": 27.6}, "line": {"5 nm": 56.6, "10 nm": 39.6, "20 nm": 31.3}}, "(111), with the current along [1-10]": {"film": {"5 nm": 36.9, "10 nm": 29.5, "20 nm": 25.6}, "line": {"5 nm": 51.6, "10 nm": 36.3, "20 nm": 28.8}}, "(111), with the current at right angles to [1-10]": {"film": {"5 nm": 39.4, "10 nm": 31.7, "20 nm": 27.7}, "line": {"5 nm": 57.4, "10 nm": 39.9, "20 nm": 31.4}}}, "mean_resistivity_of_a_10_nm_line": {"range_across_methods_as_percent_of_their_mean": 18.0, "over_copper's_in_the_same_functional": {"r²SCAN": 4.54, "PBEsol": 3.95, "RPBE": 4.41, "r²SCAN with spin–orbit coupling": 4.57}}, "mean_resistivity_of_a_5_nm_line": {"range_across_methods_as_percent_of_their_mean": 16.0, "over_copper's_in_the_same_functional": {"r²SCAN": 3.55, "PBEsol": 3.07, "RPBE": 3.38, "r²SCAN with spin–orbit coupling": 3.58}}, "run_times": ["r²SCAN relaxation of the crystal, with a search for lower electronic states, in the DFT code (6 atoms): 569 s on 16 vCPUs (AMD EPYC).", "PBEsol relaxation of the crystal, with a search for lower electronic states, in the DFT code (6 atoms): 179 s on 32 vCPUs (AMD EPYC).", "RPBE relaxation of the crystal, with a search for lower electronic states, in the DFT code (6 atoms): 230 s on 32 vCPUs (AMD EPYC).", "r²SCAN phonons and phonon-limited resistivity, in the DFT code (6 atoms): 2,150 s on 32 vCPUs (AMD EPYC).", "PBEsol phonons and phonon-limited resistivity, in the DFT code (6 atoms): 1,243 s on 32 vCPUs (AMD EPYC).", "RPBE phonons and phonon-limited resistivity, in the DFT code (6 atoms): 1,117 s on 32 vCPUs (AMD EPYC).", "r²SCAN with spin–orbit coupling phonons and phonon-limited resistivity, in the DFT code, in which at least one calculation stopped for want of memory: 16,640 s on 32 vCPUs (AMD EPYC).", "r²SCAN with spin–orbit coupling phonons and phonon-limited resistivity, in the DFT code (6 atoms): 592 s on one H200."]}